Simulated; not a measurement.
{"formula": "NaFeF4", "space_group": "P2_1/c", "property": "magnetocrystalline anisotropy and orbital moments", "method": {"name": "r²SCAN with spin–orbit coupling, in the projected form, by second variation, without the spins' canting", "program": "dft", "known_error": "On insulators with first-row d³ or high-spin d⁵ ions in our tests, it missed the measured anisotropy by up to 0.35 meV per magnetic atom. On eight of those in the DFT code, second variation missed by up to 0.13 meV, which was half of that crystal's measured value, and gave the wrong sign for one with a tiny anisotropy. r²SCAN has no unique form for spins that can tilt. On 60 random magnets with small cells, in the DFT code but with older PAW data and coarser k-meshes, the spin–orbit part in its multicollinear form, which we trust less, differed from the projected form's by a median of 21%, and had the other sign for 6."}, "notes": ["These values belong to the calculated collinear order, which may well not be the real one, and another order would have others.", "In the calculated order, spins are opposed in all of the Fe–Fe pairs at 3.76 Å and in none at 5.10 Å. The real crystal's pattern can be another.", "The anisotropy is for 0 K, and includes the dipolar energy. We haven't tested the orbital moments against measurements.", "An element's sites are numbered as they come in the structure.", "The remaining notes are on the crystal's structure and ground state.", "In our tests on five chlorides and bromides, the gap in r²SCAN with a U was up to 1.5 eV too narrow. We have tested no fluoride, whose gap may be several eV too narrow.", "r²SCAN+U can choose the wrong magnetic order, or give one to a crystal that really has none."], "structure": {"cell": {"a": 7.851, "b": 5.309, "c": 7.512, "beta": 101.17}, "sites": [["Na", "4e", 0.1368, 0.2181, 0.3887], ["Fe", "4e", 0.3276, 0.7411, 0.1993], ["F", "4e", 0.1263, 0.538, 0.1857], ["F", "4e", 0.1872, 0.0217, 0.124], ["F", "4e", 0.3323, 0.6408, 0.9494], ["F", "4e", 0.4595, 0.0625, 0.7949]], "relaxed_in": "r²SCAN+U (U = 2.5 eV on Fe)", "starting_structure": "a measured one from the Crystallography Open Database"}, "values": {"anisotropy_constant_MJ_per_m3": 0.0088, "anisotropy_energy_meV_per_magnetic_atom": 0.0042, "easy_axis": "b", "hard_axis": "[−0.12 0 1]", "direction_is_clear_of_the_known_error": false, "orbital_moments_μB": {"spins along b": {"Fe": 0.011}, "spins along [301]": {"Fe": 0.012}}}, "ground_state": {"method": "r²SCAN+U", "program": "dft", "energy_above_hull_meV_per_atom": 0, "magnetic_order": "antiferromagnetic"}, "notes_on_the_results": {"notes": ["Spin–orbit coupling is added to the collinear state by second variation. In r²SCAN the spin moments within atomic spheres are Fe ±3.95, F1 ±0.13, F2 ±0.14 μB. This calculation leaves out the U, so its moments and gap differ from the ground state's. Without spin–orbit coupling, and on a rough k-mesh, the gap is about 2.7 eV.", "The easiest direction comes out as b. Spins along [301] cost 0.0042 meV per magnetic atom more, and along [−0.12 0 1], the hardest, 0.0261. The barrier between the first two is K = 0.0088 MJ/m³, to within about 0.0002 from the k-points and their smearing. K is less than semilocal functionals usually miss by in an insulator, so which direction is easier isn't settled.", "In meV per magnetic atom, the energy along [301] less that along b is made of −0.0058 from spin–orbit coupling in second variation and +0.0101 from the dipolar fields between the atoms (without a sample's shape). Half the change in each element's spin–orbit energy is Na +0.0000, Fe −0.0039, F −0.0017. That splits what two elements cause together equally between them, and would add up to the first part if second order were exact.", "Orbital moments are means over a site's atoms, projected on orthogonalised (Löwdin) atomic orbitals, in second variation, and positive where parallel to the atom's spin.", "The dipolar part is summed over the spin density of the run without spin–orbit coupling. It leaves out each atom's field on itself, taking an atom to be all the points that lie nearest to it. With touching spheres as the atoms, it would be +0.0083 meV per magnetic atom, in place of +0.0101.", "In its projected form, r²SCAN sees the spin density only along the direction that is being tested, so a tilt of the spins away from that direction has no exchange field. Symmetry lets the spins cant when they lie along some of these directions. The projected form leaves out the energy of that canting, which can exceed the whole anisotropy, and reverse its sign. Second variation in the multicollinear form, which includes canting but can also give an ion a false anisotropy, above all one of spin ½, would make the whole energy along [301] less that along b +0.0137 meV per magnetic atom, in place of +0.0042.", "The finest k-mesh has 360 points, with a smearing of 0.05 eV. The directions are compared by their free energies at that smearing. The PAW data and the cutoff, of 627 eV, are the defaults of the DFT code."]}, "run_times": {"this_property": ["r²SCAN single point (24 atoms, 45 k-points, spin-polarised): 36 s on 4 vCPUs (Intel Xeon).", "NumPy and SciPy, dipolar sum over the spin density: 28 s on 4 vCPUs (Intel Xeon).", "r²SCAN single point with force-theorem magnetic anisotropy, continued from the converged state, 2 runs (24 atoms, 45 k-points, 360-point k-mesh for the non-self-consistent bands, spin-polarised): 8.8 to 9.7 min each on 4 vCPUs (Intel Xeon).", "Together these used 78 vCPU-minutes."]}}